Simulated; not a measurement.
{"property": "core-level binding energies and their shifts (XPS)", "surface": "Si(100)-(2×1), with one F on each dimer atom", "species": "SiH2I2 (diiodosilane), after a reaction on the surface. It is split into FH2ISi (with F from the slab, with no bond to the surface) and I (bonded to the surface's Si). Within the adsorbate 1 I–Si bond opened. Within the slab 1 Si–F bond opened.", "structure_from": "r²SCAN+rVV10 in our DFT code relaxed it, after a search with a learned potential. That search was for the whole adsorbate and met this product on the way, so other products may lie lower, and the barrier to it wasn't calculated. In that functional it lies at -0.89 eV from the clean slab and the free adsorbate.", "series": ["Core levels of the products of the adsorption of the disubstituted silanes, SiH2X2, on Si(100)-(2×1), with one F on each dimer atom, changing the group X", "Core levels of the products of the adsorption of SiH2I2 on Si(100), changing how the surface is ended"], "slab": "The slab was cut from the bulk crystal, with 7 atomic layers and an H-capped back. The lowest 2 layers and their H are held. Here its cell has 57 Si, 18 H, 8 F and 2 I in all, on 1.18 nm², which makes 0.85 of the added species per nm².", "definition": "A binding energy is the energy that takes one electron out of that atom's core shell, with the other electrons relaxed and the nuclei held, as in the main line of an X-ray photoelectron spectrum (XPS). It counts from the clean face's vacuum level, with the substrate's own lines held where they are on the clean face, as spectra are aligned in practice. A measured spectrum counts from the sample's Fermi level, and so lies several eV lower, so it's the distances between the lines here, the substrate's included, that compare with one. A shift is this line less the other, so that a positive one is a higher binding energy. Its initial-state part is the change in the depth of the shell's Kohn–Sham level without a hole, and its final-state part is the rest, which is negative where the hole is better screened. Satellites, multiplets and vibrations are left out.", "method": "Plane-wave PAW DFT in VASP 6.6.1, in r²SCAN, HSE06 and PBEsol, all on that one structure, with a cutoff of 450 eV, real-space projectors, Gaussian smearing of 0.05 eV, a shifted 2×2 mesh, and the Coulomb kernel cut off across the vacuum. The PAW files are Si_GW, H, F and I. Each energy is the difference of two self-consistent total energies, with and without the hole (ΔSCF). The hole is spherical and has no spin, and the rest of the core is frozen. The runs have no spin. The electron leaves the slab. Our own classical correction turns the thin slab, with a hole in every cell, into a thick solid with one hole. It treats the hole as a charge in a layered dielectric (after Komsa and Pasquarello, Phys. Rev. Lett. 110, 095505, 2013), whose permittivity is the slab's own answer to a field in r²SCAN. With a hole the bands' fillings are held, with few or no empty bands, so VASP's warnings of too few bands and of their order are expected. The energy is minimised until a step gains under 3 meV, or for at most 16 steps (twice, if those still gain over 30), in PBEsol from the ground state's orbitals, and then in each other functional from the last one's. That aims at the state which grows out of the ground state, though where the hole pulls an empty level down, electrons can drift into it. HSE06 took one point of that mesh, plus r²SCAN's change from there to the whole mesh. Charges are Bader's, from critic2, and count the hole's own. They're only a rough guide to a shift, since a hole makes its atom's basin swell, and the border between two atoms of one element moves easily. So a species' gain of Bader electrons overstates what the hole draws from the slab, most of all where its atom is bonded to the surface. A bond here is a distance within about 0.4 Å of the sum of two covalent radii. For H that is 0.3 Å, so a line's fragment may be named without an H that bridges to the surface.", "scale": "The calculation gives only differences, so each functional is made to match one measured line of each element, which no shift depends on: Si 2p3/2 at 107.1 eV in SiH4 gas (our estimate from the 107.3 eV that Ozaki et al., 2016 give for Si 2p, which we take for the doublet's centre); I 3d5/2 at 627.56 eV in HI gas (as given by Beach, 1985); F 1s at 694.31 eV in HF gas (as given by Beach, 1985).", "known_errors": "Our lab check was on bare and ended faces of Si, Ge, diamond and SiC, small organic molecules on Si and Ge, and bare III–V faces. r²SCAN missed 31 measured shifts between two lines of one element in one sample by 0.12 eV on average, or 25% of their mean size (HSE06 by 0.12 eV and PBEsol by 0.14 eV), and by 0.6 at most, and had the right sign in 24 of the 25 of 0.2 eV or more. It missed 6 distances between lines of unlike elements by 0.17 eV on average, or 0.06% (HSE06 by 0.16 eV and PBEsol by 0.24 eV), and by 0.3 at most. In a change of those from one species or surface to another it missed by 0.23 eV, or 25% of the changes' mean size. That met our own marks. It had no case like this one, with such a species on this sort of substrate, so these values' errors may be larger. On the molecules by which we chose the PAW files, r²SCAN's shifts differed on average from those of all-electron PySCF, whose whole core relaxes, by 0.18 eV for Si (7%; 6 molecules; 0.11 eV in the final-state part alone), 0.05 eV for I (1%; 3 molecules; 0.32 eV in the final-state part alone) and 0.03 eV for F (3%; 8 molecules; 0.01 eV in the final-state part alone). In tests on a few insulators and semiconductors, a line moved by 0.03 eV on average and 0.16 at most with the holes twice as far apart, at the same coverage (21 holes, in PBEsol); by 0.03 eV on average and 0.10 at most with a thicker slab (9 holes, in PBEsol); by 0.01 eV on average and 0.08 at most with a finer k-mesh (15 holes, in PBEsol); by 0.03 eV on average and 0.13 at most with a cutoff of 600 eV and exact projectors (9 holes, in r²SCAN). No shift of a surface species from a free molecule was checked against measurements, and such a one also has the error of the face's vacuum level. The lines are for this coverage, and include the field of the species in the other cells. In three PBEsol tests outside metals, a quarter of the coverage moved a line by 0.14 to 0.37 eV, or 14 to 27% of the species' change to the vacuum level. A line also depends on its structure: bonds 0.02 Å shorter moved one molecule's Hf 4f by 0.22 eV.", "substrate": {"about": "Its own lines are of a hole on one atom near the clean slab's middle, which is only 6 Å under its outermost atoms, moved by their initial-state shifts to the mean of that element's atoms there.", "binding_energy_eV": {"Si 2p3/2": {"r²SCAN": 105.54, "HSE06": 105.72, "PBEsol": 105.63}}, "standard_deviation_of_those_atoms'_levels_in_r²SCAN_eV": {"Si": 0.11}, "electronic_permittivity_in_the_slab's_middle_in_r²SCAN": 11.3, "change_of_the_vacuum_level_from_the_clean_face's_in_r²SCAN_eV": -0.53}, "lines": [{"line": "Si 2p3/2", "atom": "Si1", "which_is": "Si in H2ISi, bonded to 2 H and I, and to F of the surface", "atoms_like_it_with_itself": 1, "bond_lengths_ang": {"H": [1.47, 1.47], "I": [2.43], "surface F": [1.61]}, "height_over_the_clean_face's_outermost_heavy_atom_ang": 1.5, "binding_energy_eV": {"r²SCAN": 107.94, "HSE06": 108.01, "PBEsol": 107.78}, "shifts": [{"from": "the substrate's own line", "eV": {"r²SCAN": 2.4, "HSE06": 2.29, "PBEsol": 2.15}, "initial-state_part_in_r²SCAN_eV": 0.48, "final-state_part_in_r²SCAN_eV": 1.92}, {"from": "free SiH2I2's Si bonded to 2 H and 2 I", "eV": {"r²SCAN": -0.09, "HSE06": -0.06, "PBEsol": -0.18}, "initial-state_part_in_r²SCAN_eV": 0.61, "final-state_part_in_r²SCAN_eV": -0.7}], "in_r²SCAN": {"bader_charge_without_and_with_the_hole_e": [2.68, 1.84], "species'_gain_of_bader_electrons_with_the_hole": 0.24, "correction_for_the_hole's_images_already_included_eV": 3.08}}, {"line": "I 3d5/2", "atom": "I2", "which_is": "I, bonded to Si of the surface", "atoms_like_it_with_itself": 1, "bond_lengths_ang": {"surface Si": [2.45]}, "height_over_the_clean_face's_outermost_heavy_atom_ang": 0.8, "binding_energy_eV": {"r²SCAN": 625.74, "HSE06": 625.79, "PBEsol": 625.7}, "shifts": [{"from": "free SiH2I2's I bonded to Si", "eV": {"r²SCAN": -0.9, "HSE06": -0.86, "PBEsol": -0.95}, "initial-state_part_in_r²SCAN_eV": 1.0, "final-state_part_in_r²SCAN_eV": -1.9}], "in_r²SCAN": {"bader_charge_without_and_with_the_hole_e": [-0.47, 0.12], "species'_gain_of_bader_electrons_with_the_hole": 0.37, "correction_for_the_hole's_images_already_included_eV": 2.72}}, {"line": "I 3d5/2", "atom": "I3", "which_is": "I in H2ISi, bonded to Si", "atoms_like_it_with_itself": 1, "bond_lengths_ang": {"Si": [2.43]}, "height_over_the_clean_face's_outermost_heavy_atom_ang": 1.6, "binding_energy_eV": {"r²SCAN": 626.01, "HSE06": 626.04, "PBEsol": 625.99}, "shifts": [{"from": "free SiH2I2's I bonded to Si", "eV": {"r²SCAN": -0.63, "HSE06": -0.61, "PBEsol": -0.66}, "initial-state_part_in_r²SCAN_eV": 0.46, "final-state_part_in_r²SCAN_eV": -1.09}], "in_r²SCAN": {"bader_charge_without_and_with_the_hole_e": [-0.54, 0.16], "species'_gain_of_bader_electrons_with_the_hole": 0.14, "correction_for_the_hole's_images_already_included_eV": 3.11}}, {"line": "Si 2p3/2", "atom": "Si4", "which_is": "surface Si bonded to 3 Si, and to I of the species", "atoms_like_it_with_itself": 1, "bond_lengths_ang": {"Si": [2.35, 2.35, 2.41], "species I": [2.45]}, "height_over_the_clean_face's_outermost_heavy_atom_ang": -1.5, "binding_energy_eV": {"r²SCAN": 106.18, "HSE06": 106.35, "PBEsol": 106.21}, "shifts": [{"from": "the substrate's own line", "eV": {"r²SCAN": 0.63, "HSE06": 0.63, "PBEsol": 0.58}, "initial-state_part_in_r²SCAN_eV": 0.5, "final-state_part_in_r²SCAN_eV": 0.13}], "in_r²SCAN": {"bader_charge_without_and_with_the_hole_e": [0.47, -0.95], "correction_for_the_hole's_images_already_included_eV": 2.51}}, {"line": "F 1s", "atom": "F5", "which_is": "surface F bonded to Si of the species", "atoms_like_it_with_itself": 1, "bond_lengths_ang": {"species Si": [1.61]}, "height_over_the_clean_face's_outermost_heavy_atom_ang": 0.0, "binding_energy_eV": {"r²SCAN": 692.07, "HSE06": 692.01, "PBEsol": 691.93}, "in_r²SCAN": {"bader_charge_without_and_with_the_hole_e": [-0.87, -0.06], "correction_for_the_hole's_images_already_included_eV": 2.89}}], "agreement_of_the_functionals": {"shifts_whose_sign_they_agree_on": 4, "shifts_whose_sign_they_disagree_on": 0, "other_shifts_within_0.1_eV_of_zero_in_one_or_more": 1, "their_mean_span": "0.11 eV, or 12% of the shifts' mean size"}, "clean_face's_top_atoms'_binding_energies_in_r²SCAN_eV": ["F bonded to Si, 0.0 Å deep: 691.65", "Si bonded to F and 3 Si, 1.5 Å deep: 106.64", "Si bonded to 4 Si, 2.7 Å deep: 105.44"], "structure": {"about": "In Å, with z along the outward normal. The atoms with lines are numbered, and the rest of the species and the slab's nearest atoms follow.", "cell_ang": [[10.872, 0.0, 0.0], [0.0, 10.872, 0.0], [0.0, 0.0, 23.0]], "atoms": ["Si1 0.00 0.00 0.00", "I2 1.07 3.77 -0.71", "I3 -1.69 -1.74 0.04", "Si4 0.36 4.13 -3.03", "F5 0.34 0.38 -1.53", "H 1.24 -0.48 0.63", "H -0.55 1.19 0.66", "Si -0.58 2.31 -4.19", "Si 2.14 5.02 -4.28", "Si -1.38 5.80 -3.03", "F 1.24 -2.15 -1.46", "F -2.21 1.23 -1.45", "F -1.81 6.11 -1.52", "Si 1.42 -2.39 -3.03", "Si -2.44 1.46 -3.02", "F 3.67 0.78 -1.51", "Si 2.25 -0.53 -4.21", "F -4.80 -1.75 -1.51", "Si -1.86 3.60 -5.70", "Si 0.83 6.35 -5.70"]}, "run_times": ["the ground state of a slab in VASP, in PBEsol and then r²SCAN, with its answer to a field (85 atoms): 471 s on 16 vCPUs (AMD EPYC).", "the ground state of a slab in VASP, in PBEsol and then r²SCAN and then HSE06 (85 atoms): 687 s on 16 vCPUs (AMD EPYC).", "a core hole of a slab in VASP, in PBEsol and then r²SCAN, 5 runs (85 atoms): 230 to 374 s each on 16 vCPUs (AMD EPYC, Intel Xeon).", "a core hole of a slab in VASP, in PBEsol and then r²SCAN and then HSE06, 5 runs (85 atoms): 344 to 559 s each on 16 vCPUs (AMD EPYC, Intel Xeon)."]}